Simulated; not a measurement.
{"formula": "SnCl4·2H2O", "space_group": "Pbcn", "property": "orbital make-up of the electronic states", "method": {"name": "r²SCAN+rVV10, with Löwdin's projections of the states", "program": "our DFT code", "known_error": "In our tests on 61 crystals, our DFT code and VASP agreed within 0.05 eV on a centre and 1 point on a share nine times in ten, but another choice of orbitals often changes a share by 10 to 60% of itself, and typically moves a centre by 0.1 eV, or by 0.3 for an early metal's d and 0.7 for a metal's p."}, "notes": ["Our DFT code projects the states on free atoms' orbitals, made orthogonal by Löwdin's method, and our own script averages over energy, so counts and shares are approximate.", "A shell's centre is the mean energy of the middle 80% of its filled states, over all its element's atoms, and its marks are the means around their 10% and 90% points. Its count includes its share of the bonds, so a formally empty shell has one too.", "What a shell has below the lowest energy that is counted, as in the 2s bands of N, O and F, is left out, so its count can be short.", "Energies are from the valence-band top, and states are counted down to −12 eV, or −17 for Sn 5s. A shell may have gaps between its marks, so its centre is a mean and needn't be a level. Weight in a distant band can pull a mark far out, and the centre too.", "The shares of the highest filled and the lowest empty state are means over any states that are degenerate with them. Those within 0.3 eV can differ, since a flatter band nearby can outweigh that state.", "The rest of the states lies in shells that aren't named, such as most elements' outer s, or in no orbital, as between the atoms.", "These states are calculated without spin–orbit coupling, which would split Sn 5p.", "The remaining notes are on the crystal's structure and ground state.", "In a crystal of molecules, the gap in r²SCAN+rVV10 was typically 35 to 45% narrower than by G₀W₀ in our tests."], "structure": {"cell": {"a": 9.17, "b": 7.115, "c": 11.02}, "sites": [["Sn", "4c", 0, 0.06, 0.25], ["O", "8d", 0.0743, 0.1697, 0.6364], ["H", "8d", 0.0218, 0.2007, 0.5615], ["H", "8d", 0.1793, 0.1847, 0.6228], ["Cl", "8d", 0.0857, 0.2916, 0.1026], ["Cl", "8d", 0.2253, 0.0275, 0.3496]], "relaxed_in": "r²SCAN+rVV10", "starting_structure": "a calculated one from the Materials Project"}, "values": {"filled_shells": {"Sn 5s": {"electrons_per_atom": 1.0, "centre_eV": -8.08, "lower_mark_eV": -14.5, "upper_mark_eV": -4.6}, "Sn 5p": {"electrons_per_atom": 1.1, "centre_eV": -3.73, "lower_mark_eV": -5.7, "upper_mark_eV": -2.0}, "O 2p": {"electrons_per_atom": 5.0, "centre_eV": -4.92, "lower_mark_eV": -8.1, "upper_mark_eV": -1.7}, "H 1s": {"electrons_per_atom": 0.4, "centre_eV": -7.52, "lower_mark_eV": -8.1, "upper_mark_eV": -3.6}, "Cl 3p": {"electrons_per_atom": 5.4, "centre_eV": -1.38, "lower_mark_eV": -3.4, "upper_mark_eV": -0.4}}, "shares_within_0.3_eV_of_the_valence_band_top_percent": {"Cl 3p": 98, "O 2p": 1, "the rest": 1}, "shares_within_0.3_eV_of_the_conduction_band_bottom_percent": {"Sn 5s": 44, "Cl 3p": 37, "H 1s": 4, "O 2p": 4, "Sn 5p": 1, "the rest": 11}, "shares_of_the_highest_filled_state_percent": {"Cl 3p": 97, "O 2p": 1, "Sn 5p": 1, "the rest": 1}, "shares_of_the_lowest_empty_state_percent": {"Sn 5s": 43, "Cl 3p": 35, "H 1s": 6, "O 2p": 3, "the rest": 13}}, "ground_state": {"method": "r²SCAN+rVV10", "program": "our DFT code", "energy_above_hull_meV_per_atom": 0, "magnetic_order": "none"}, "run_times": {"this_property": ["Our DFT code, r²SCAN+rVV10 single point with density of states (44 atoms, 36 k-points, 240-point k-mesh for the density of states): 2.0 min on 16 vCPUs (Intel Xeon)."]}}